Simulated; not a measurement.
{"formula": "AgMg2InSe4", "space_group": "I-42m", "property": "point defect", "of": {"defect": "N on Se's site"}, "method": {"name": "DD-RSH-CAM supercell at one k-point, with the atoms held where r²SCAN+rVV10 left them after a search in PBEsol, and corrected for its size", "program": "VASP 6.6.1, with our DFT code for the band gap and the permittivities, and pydefect 0.10.1 for the correction", "known_error": "Four deep acceptors' levels were 0.4 to 1.2 eV deeper than measured."}, "notes": ["Charges from +3 to −1 were calculated, in a supercell of 48 atoms whose images lie 11.2 Å apart. There, at one mean-value k-point, away from Γ, VASP relaxed 14 defect structures with PBEsol, and then, with r²SCAN+rVV10, the best at each charge that the defect held. A relaxation stops, often at its first step in the second functional, once it is predicted to gain under 4 meV more in the first or 8 meV in the second, and that gain is counted. One that runs out of steps may have up to 50 meV left. The size correction (after Kumagai and Oba) uses a static permittivity of 8.0 to 8.3 by axis.", "VASP then ran DD-RSH-CAM on four of the defect's structures and on the perfect cell, with the atoms held. Those are the states that were stable in r²SCAN or might become so, and the hybrid hasn't tested any other charge. The valence-band top is the perfect cell's highest level, moved by r²SCAN's step from its k-point to the true top, and the gap of 2.9 eV is DD-RSH-CAM's by our DFT code. DD-RSH-CAM's share of exact exchange falls from 100% at short range to 18% at long range, which is the inverse of the crystal's electronic permittivity, and is half way between at 0.4 Å.", "Only the nearest neighbours are listed, so longer bonds may be left out.", "The remaining notes are on the crystal's structure and ground state.", "r²SCAN+rVV10 puts Cu's and Ag's filled d levels too high, so such a compound's gap is typically 0.6 to 1.1 eV too narrow, and can close."], "caution": "Some of these results are doubtful; see the notes after them.", "values": {"host_band_gap_eV": 2.89, "stable_charges": [1, 0, -1], "further_charges_may_be_stable": true, "transition_levels": [{"charges": "+1/0", "above_valence_band_eV": 0.63, "below_conduction_band_eV": 2.26}, {"charges": "0/-1", "above_valence_band_eV": 0.96, "below_conduction_band_eV": 1.93}]}, "structure": {"cell": {"a": 6.051, "c": 11.708}, "sites": [["Ag", "2a", 0, 0, 0], ["Mg", "4d", 0, 0.5, 0.25], ["In", "2b", 0, 0, 0.5], ["Se", "8i", 0.2457, 0.2457, 0.371]], "relaxed_in": "r²SCAN+rVV10", "starting_structure": "a calculated one from the Alexandria database"}, "ground_state": {"method": "r²SCAN+rVV10", "program": "our DFT code", "energy_above_hull_meV_per_atom": 17, "magnetic_order": "none"}, "notes_on_the_results": {"notes": ["As the Fermi level rises through the gap, the defect's charge goes from +1 to 0, then −1. (+1/0) lies 0.63 eV above the valence-band top and 2.26 eV below the conduction-band bottom. (0/−1) lies 0.96 eV above the valence-band top and 1.93 eV below the conduction-band bottom.", "Counting from the valence-band top, the study from r²SCAN+rVV10's energies, in HSE06's gap of 2.2 eV, has (0/−1) at 0.65 eV. That puts (0/−1) 1.57 eV below HSE06's conduction-band bottom. That study's energy at a charge of 0 isn't plain r²SCAN's, whose self-interaction tends to spread a carrier. The trapped hole's energy is taken from its orbital, as calculated in the same structure without that carrier.", "At a charge of −1, it has 2 Mg at 2.01 Å, 1 In at 2.11 Å and 1 Ag at 2.24 Å, where Se had 2 Mg at 2.57 Å, 1 In at 2.59 Å and 1 Ag at 2.65 Å. At a charge of 0, with one unpaired electron and 65% of the atoms' spin on one N, it has 2 Mg at 2.09 Å, 1 In at 2.15 Å and 1 Ag at 2.18 Å, where Se had 2 Mg at 2.57 Å, 1 In at 2.59 Å and 1 Ag at 2.65 Å. At a charge of +1, it has 1 Se at 2.00 Å, 2 Mg at 2.08 Å and 1 In at 2.19 Å, where Se had 2 Mg at 2.57 Å, 1 In at 2.59 Å and 1 Ag at 2.65 Å (of which 1 Ag is now 4.41 Å away), and lies 1.1 Å off the site, and one Se atom has moved 1.2 Å towards the defect's site.", "At a charge of 0, DD-RSH-CAM leaves a force of 1.0 eV/Å, net of any in the perfect cell, on an atom, so that state might gain up to some tenths of an eV by relaxing. With self-interaction taken out, the study in r²SCAN traps a hole 0.65 eV from the valence-band top, at a charge of 0. Methods can differ by half an eV or more on such a carrier, even on one structure.", "No starting structure put a second hole into the first one's distortion, so a state with two may lie lower than any here, which would deepen its level or add one."]}, "run_times": {"this_property": ["Our DFT code, r²SCAN DFPT permittivity and Born charges with their ground state (8 atoms, 75 k-points, further k-points of its own for the field's response): 56 s on 4 vCPUs (AMD EPYC).", "Our DFT code, RPA@r²SCAN dielectric matrix at one q-point with its ground state (8 atoms, 4 k-points, 894 empty bands, 150 eV screening cutoff): 24 s on 16 vCPUs (AMD EPYC).", "Our DFT code, DD-RSH-CAM single point (8 atoms, 75 k-points): 48 s on 16 vCPUs (AMD EPYC).", "Our DFT code, r²SCAN single point, 2 runs (8 atoms): 8 s (75 k-points) and 13 s (200 k-points) on 4 vCPUs (AMD EPYC).", "Our DFT code, r²SCAN single point with band energies, 3 runs (8 atoms): from 8 s (75 k-points, bands at 3 k-points) to 15 s (75 k-points, bands at 49 k-points) on 4 vCPUs (AMD EPYC), summing to 34 s.", "Our DFT code, HSE06 single point (8 atoms, 75 k-points): 34 s on 16 vCPUs (AMD EPYC).", "Our DFT code, r²SCAN DFPT Γ-point phonons, permittivity and Born charges with their ground state (8 atoms, 75 k-points, further k-points of its own for the field's response): 42 s on 16 vCPUs (AMD EPYC).", "pydefect, finite-size charge corrections, 23 runs: 2 to 3 s each on 4 vCPUs, summing to 56 s.", "Its runs, timed or not, include those on the perfect crystal, and the semilocal search for the defect's structures."]}}